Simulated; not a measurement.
{"formula": "Na3PtSc3O8", "space_group": "R-3m", "property": "Bader charges", "method": {"name": "r²SCAN, with Bader's analysis of the density", "program": "our DFT code", "known_error": "In our tests on over 100 crystals, our DFT code's and VASP's mean charges of an element differed by 0.01 e in the median, and by about 0.3 e at most, in perchlorates, where our DFT code's match a calculation with all the electrons."}, "notes": ["Sites are numbered by element in the order of the structure's list, and are given only where an element's atoms differ by 0.05 e or more.", "A Bader charge is not an oxidation state: in a salt it's usually smaller, and in an alloy it also counts how the atoms share the space.", "Our own script averages the atoms' charges, and gives any maximum of the density on a bond between two like atoms of a non-metal or metalloid to those atoms.", "The values leave out spin–orbit coupling.", "The remaining notes are on the crystal's structure and ground state.", "In our tests on compounds of Rh, Ir, Pd, Pt or Au with oxygen or a halogen, the gap in r²SCAN was typically 30 to 50% narrower than HSE06's, which may itself be too wide.", "With spin–orbit coupling a gap in r²SCAN is usually too narrow, so it needn't be nearer the real one than the gap without."], "structure": {"cell": {"a": 6.255, "c": 16.279}, "sites": [["Na", "9d", 0.5, 0, 0.5], ["Pt", "3a", 0, 0, 0], ["Sc", "9e", 0.5, 0, 0], ["O", "6c", 0, 0, 0.2666], ["O", "18h", 0.1613, 0.8387, 0.0666]], "relaxed_in": "r²SCAN", "starting_structure": "a calculated one from the Alexandria database"}, "values": {"mean_charges_e": {"Na": 0.87, "Pt": 1.44, "Sc": 2.07, "O": -1.28}, "charges_of_unlike_sites_e": {"O1": -1.44, "O2": -1.23}, "mean_basin_volumes_Å3": {"Na": 8.1, "Pt": 13.1, "Sc": 8.4, "O": 15.1}}, "ground_state": {"method": "r²SCAN", "program": "our DFT code", "energy_above_hull_meV_per_atom": 16, "magnetic_order": "none"}, "run_times": {"this_property": ["Our DFT code, r²SCAN single point with Bader charges (15 atoms, 6×6×6 k-mesh): 29 s on 4 vCPUs (Intel Xeon)."]}}